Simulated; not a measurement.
{"series": "A free film of cubic P-43m (the rhombohedral R3m phase before any strain) HfO2 with (111) faces, 5 layers of cations thick, bare", "what_changes": "the strain", "about": "These values are gathered from the members' own records, and the series may have further members that aren't given here. A pair of members is compared in the methods that have both. The methods disagree on it if two put it in opposite orders, each by more than any stated margin, and it's otherwise too close to tell if one is within that margin. Signs are counted likewise. A percentage is null where the mean size is within the margin. Agreement between methods doesn't show that they're right.", "quantities": [{"quantity": "the mean surface energy of its two faces, in J/m²", "methods_and_checks": ["Single points, in VASP unless another code is named, on r²SCAN+rVV10 structures that the learned potential PET-MAD searched, at 0 K with static nuclei. One-shot HSE06 is HSE06's energy and levels on r²SCAN+rVV10's orbitals, without self-consistency. r²SCAN+rVV10's bare surface energies, as means over Wulff shapes, against 17 measured on oxides, nearly all by calorimetry on powders: 28% off on average (our mark is 25%), and 7 are too large in size; the changes between them are 79% off (mark 50%), and 37 of 49 go the right way. This missed our marks. The measurements disagree too: monoclinic ZrO2 has 3.45 J/m² by its heat of solution (Radha et al., 2009), and 1.93 by that of adsorbing water (Drazin and Castro, 2015). r²SCAN+rVV10's shifts of the outer atoms, against 18 from diffraction on TiO2, Al2O3, MgO and ZnO: 64% off on average (our mark is 40%), and 12 are too large in size; 16 of 18 have the right sign. This missed our marks. A search with twice the effort, from another seed, found a lower form, by over 0.02 J/m², in 0 of 40 bare films that keep their phase. The largest gain was 0.00 J/m², or 0% of their mean surface energy. The records give the forms so found, but a film with no such start may have missed as much."], "members": [{"member": "at -6% biaxial strain", "note": "It keeps its phase only while its symmetry is held. Its faces have over 11 μC/cm² of uncancelled charge."}, {"member": "at -4.5% biaxial strain", "note": "It keeps its phase only while its symmetry is held.", "r²SCAN+rVV10": 1.06, "r²SCAN": 0.815, "PBEsol": 0.769, "LDA": 0.992, "one-shot HSE06": 0.699}, {"member": "at -3% biaxial strain", "note": "It keeps its phase only while its symmetry is held.", "r²SCAN+rVV10": 1.204, "r²SCAN": 0.95, "PBEsol": 0.907, "LDA": 1.16, "one-shot HSE06": 0.836}, {"member": "at -1.5% biaxial strain", "note": "It keeps its phase only while its symmetry is held.", "r²SCAN+rVV10": 1.349, "r²SCAN": 1.101, "PBEsol": 1.044, "LDA": 1.285, "one-shot HSE06": 0.987}, {"member": "at its crystal's own lattice", "note": "It keeps its phase only while its symmetry is held. Its cut leaves two unlike faces.", "r²SCAN+rVV10": 1.484, "r²SCAN": 1.236, "PBEsol": 1.176, "LDA": 1.423, "one-shot HSE06": 1.124}, {"member": "at +1.5% biaxial strain", "note": "It keeps its phase only while its symmetry is held.", "r²SCAN+rVV10": 1.612, "r²SCAN": 1.367, "PBEsol": 1.301, "LDA": 1.545, "one-shot HSE06": 1.261}, {"member": "at +3% biaxial strain", "note": "It keeps its phase only while its symmetry is held.", "r²SCAN+rVV10": 1.726, "r²SCAN": 1.486, "PBEsol": 1.413, "LDA": 1.651, "one-shot HSE06": 1.382}, {"member": "with its lattice free", "note": "It keeps its phase only while its symmetry is held. Its cut leaves two unlike faces.", "r²SCAN+rVV10": 1.306, "r²SCAN": 1.085, "PBEsol": 1.015, "LDA": 1.184, "one-shot HSE06": 0.959}], "agreement": {"margin": 0.02, "all methods": {"on_each_member's_sign": {"agree": 7, "disagree": 0}, "on_each_pair's_order": {"agree": 20, "disagree": 0, "too_close_to_tell": 1}}, "r²SCAN against r²SCAN+rVV10": {"on_each_member's_sign": {"agree": 7, "disagree": 0}, "on_each_pair's_order": {"agree": 20, "disagree": 0, "too_close_to_tell": 1}, "mean_difference": -0.243, "mean_absolute_difference_as_percent_of_the_mean_size": 17.5, "mean_absolute_difference_in_changes_between_members_as_percent_of_their_mean_size": 3.9}, "PBEsol against r²SCAN+rVV10": {"on_each_member's_sign": {"agree": 7, "disagree": 0}, "on_each_pair's_order": {"agree": 21, "disagree": 0}, "mean_difference": -0.302, "mean_absolute_difference_as_percent_of_the_mean_size": 21.7, "mean_absolute_difference_in_changes_between_members_as_percent_of_their_mean_size": 3.9}, "LDA against r²SCAN+rVV10": {"on_each_member's_sign": {"agree": 7, "disagree": 0}, "on_each_pair's_order": {"agree": 21, "disagree": 0}, "mean_difference": -0.0716, "mean_absolute_difference_as_percent_of_the_mean_size": 5.1, "mean_absolute_difference_in_changes_between_members_as_percent_of_their_mean_size": 8.9}, "one-shot HSE06 against r²SCAN+rVV10": {"on_each_member's_sign": {"agree": 7, "disagree": 0}, "on_each_pair's_order": {"agree": 21, "disagree": 0}, "mean_difference": -0.356, "mean_absolute_difference_as_percent_of_the_mean_size": 25.6, "mean_absolute_difference_in_changes_between_members_as_percent_of_their_mean_size": 3.7}}}, {"quantity": "the film's energy over the compound's usual crystal, in meV per cation", "methods_and_checks": ["Single points, in VASP unless another code is named, on r²SCAN+rVV10 structures that the learned potential PET-MAD searched, at 0 K with static nuclei. One-shot HSE06 is HSE06's energy and levels on r²SCAN+rVV10's orbitals, without self-consistency. r²SCAN+rVV10's bare surface energies, as means over Wulff shapes, against 17 measured on oxides, nearly all by calorimetry on powders: 28% off on average (our mark is 25%), and 7 are too large in size; the changes between them are 79% off (mark 50%), and 37 of 49 go the right way. This missed our marks. The measurements disagree too: monoclinic ZrO2 has 3.45 J/m² by its heat of solution (Radha et al., 2009), and 1.93 by that of adsorbing water (Drazin and Castro, 2015). r²SCAN+rVV10's shifts of the outer atoms, against 18 from diffraction on TiO2, Al2O3, MgO and ZnO: 64% off on average (our mark is 40%), and 12 are too large in size; 16 of 18 have the right sign. This missed our marks. A search with twice the effort, from another seed, found a lower form, by over 0.02 J/m², in 0 of 40 bare films that keep their phase. The largest gain was 0.00 J/m², or 0% of their mean surface energy. The records give the forms so found, but a film with no such start may have missed as much."], "members": [{"member": "at -6% biaxial strain", "note": "It keeps its phase only while its symmetry is held. Its faces have over 11 μC/cm² of uncancelled charge.", "r²SCAN+rVV10": 562.5, "r²SCAN": 530.1, "PBEsol": 481.2, "LDA": 486.8, "one-shot HSE06": 497.2}, {"member": "at -4.5% biaxial strain", "note": "It keeps its phase only while its symmetry is held.", "r²SCAN+rVV10": 525.4, "r²SCAN": 491.1, "PBEsol": 447.0, "LDA": 457.8, "one-shot HSE06": 462.0}, {"member": "at -3% biaxial strain", "note": "It keeps its phase only while its symmetry is held.", "r²SCAN+rVV10": 514.1, "r²SCAN": 476.9, "PBEsol": 437.1, "LDA": 456.5, "one-shot HSE06": 450.0}, {"member": "at -1.5% biaxial strain", "note": "It keeps its phase only while its symmetry is held.", "r²SCAN+rVV10": 527.1, "r²SCAN": 487.8, "PBEsol": 448.1, "LDA": 473.6, "one-shot HSE06": 462.2}, {"member": "at its crystal's own lattice", "note": "It keeps its phase only while its symmetry is held. Its cut leaves two unlike faces.", "r²SCAN+rVV10": 563.3, "r²SCAN": 518.9, "PBEsol": 481.8, "LDA": 522.0, "one-shot HSE06": 496.3}, {"member": "at +1.5% biaxial strain", "note": "It keeps its phase only while its symmetry is held.", "r²SCAN+rVV10": 625.0, "r²SCAN": 575.0, "PBEsol": 539.2, "LDA": 595.0, "one-shot HSE06": 556.1}, {"member": "at +3% biaxial strain", "note": "It keeps its phase only while its symmetry is held.", "r²SCAN+rVV10": 710.1, "r²SCAN": 654.6, "PBEsol": 618.7, "LDA": 690.5, "one-shot HSE06": 638.0}, {"member": "with its lattice free", "note": "It keeps its phase only while its symmetry is held. Its cut leaves two unlike faces.", "r²SCAN+rVV10": 514.1, "r²SCAN": 477.2, "PBEsol": 437.0, "LDA": 455.9, "one-shot HSE06": 450.4}], "agreement": {"margin": 3.0, "all methods": {"on_each_member's_sign": {"agree": 8, "disagree": 0}, "on_each_pair's_order": {"agree": 23, "disagree": 2, "too_close_to_tell": 3}}, "r²SCAN against r²SCAN+rVV10": {"on_each_member's_sign": {"agree": 8, "disagree": 0}, "on_each_pair's_order": {"agree": 25, "disagree": 0, "too_close_to_tell": 3}, "mean_difference": -41.2, "mean_absolute_difference_as_percent_of_the_mean_size": 7.3, "mean_absolute_difference_in_changes_between_members_as_percent_of_their_mean_size": 12.8}, "PBEsol against r²SCAN+rVV10": {"on_each_member's_sign": {"agree": 8, "disagree": 0}, "on_each_pair's_order": {"agree": 25, "disagree": 0, "too_close_to_tell": 3}, "mean_difference": -81.4, "mean_absolute_difference_as_percent_of_the_mean_size": 14.3, "mean_absolute_difference_in_changes_between_members_as_percent_of_their_mean_size": 7.5}, "LDA against r²SCAN+rVV10": {"on_each_member's_sign": {"agree": 8, "disagree": 0}, "on_each_pair's_order": {"agree": 23, "disagree": 0, "too_close_to_tell": 5}, "mean_difference": -50.4, "mean_absolute_difference_as_percent_of_the_mean_size": 8.9, "mean_absolute_difference_in_changes_between_members_as_percent_of_their_mean_size": 30.6}, "one-shot HSE06 against r²SCAN+rVV10": {"on_each_member's_sign": {"agree": 8, "disagree": 0}, "on_each_pair's_order": {"agree": 25, "disagree": 0, "too_close_to_tell": 3}, "mean_difference": -66.2, "mean_absolute_difference_as_percent_of_the_mean_size": 11.7, "mean_absolute_difference_in_changes_between_members_as_percent_of_their_mean_size": 4.6}}}, {"quantity": "the film's gap, in eV", "methods_and_checks": ["Single points, in VASP unless another code is named, on r²SCAN+rVV10 structures that the learned potential PET-MAD searched, at 0 K with static nuclei. One-shot HSE06 is HSE06's energy and levels on r²SCAN+rVV10's orbitals, without self-consistency. The crystals' ionisation energies in HSE06, one-shot or self-consistent, against 9 from photoemission on oxides and GaN: 7% off on average (our mark is 10%), and 3 are too large in size; the changes between them are 71% off (mark 50%), and 24 of 27 go the right way. This missed our marks. A search with twice the effort, from another seed, found a lower form, by over 0.02 J/m², in 0 of 40 bare films that keep their phase. The largest gain was 0.00 J/m², or 0% of their mean surface energy. The records give the forms so found, but a film with no such start may have missed as much. One-shot gaps are wider than self-consistent ones by 10% in TiO2, 32% in CeO2, and within 5% of them in our other compounds that had both."], "members": [{"member": "at -6% biaxial strain", "note": "It keeps its phase only while its symmetry is held. Its faces have over 11 μC/cm² of uncancelled charge.", "r²SCAN+rVV10": 4.45, "one-shot HSE06": 5.67}, {"member": "at -4.5% biaxial strain", "note": "It keeps its phase only while its symmetry is held.", "r²SCAN+rVV10": 4.76, "one-shot HSE06": 6.01}, {"member": "at -3% biaxial strain", "note": "It keeps its phase only while its symmetry is held.", "r²SCAN+rVV10": 4.56, "one-shot HSE06": 5.81}, {"member": "at -1.5% biaxial strain", "note": "It keeps its phase only while its symmetry is held.", "r²SCAN+rVV10": 4.54, "one-shot HSE06": 5.78}, {"member": "at its crystal's own lattice", "note": "It keeps its phase only while its symmetry is held. Its cut leaves two unlike faces.", "r²SCAN+rVV10": 4.43, "one-shot HSE06": 5.68}, {"member": "at +1.5% biaxial strain", "note": "It keeps its phase only while its symmetry is held.", "r²SCAN+rVV10": 4.31, "one-shot HSE06": 5.57}, {"member": "at +3% biaxial strain", "note": "It keeps its phase only while its symmetry is held.", "r²SCAN+rVV10": 4.21, "one-shot HSE06": 5.47}, {"member": "with its lattice free", "note": "It keeps its phase only while its symmetry is held. Its cut leaves two unlike faces.", "r²SCAN+rVV10": 4.56, "one-shot HSE06": 5.82}], "agreement": {"margin": 0.05, "one-shot HSE06 against r²SCAN+rVV10": {"on_each_member's_sign": {"agree": 8, "disagree": 0}, "on_each_pair's_order": {"agree": 24, "disagree": 0, "too_close_to_tell": 4}, "mean_difference": 1.25, "mean_absolute_difference_as_percent_of_the_mean_size": 27.9, "mean_absolute_difference_in_changes_between_members_as_percent_of_their_mean_size": 7.3}}}, {"quantity": "the crystal's ionisation energy through the film's faces, as their mean, in eV", "methods_and_checks": ["Single points, in VASP unless another code is named, on r²SCAN+rVV10 structures that the learned potential PET-MAD searched, at 0 K with static nuclei. One-shot HSE06 is HSE06's energy and levels on r²SCAN+rVV10's orbitals, without self-consistency. The crystals' ionisation energies in HSE06, one-shot or self-consistent, against 9 from photoemission on oxides and GaN: 7% off on average (our mark is 10%), and 3 are too large in size; the changes between them are 71% off (mark 50%), and 24 of 27 go the right way. This missed our marks. A search with twice the effort, from another seed, found a lower form, by over 0.02 J/m², in 0 of 40 bare films that keep their phase. The largest gain was 0.00 J/m², or 0% of their mean surface energy. The records give the forms so found, but a film with no such start may have missed as much. One-shot gaps are wider than self-consistent ones by 10% in TiO2, 32% in CeO2, and within 5% of them in our other compounds that had both."], "members": [{"member": "at -6% biaxial strain", "note": "It keeps its phase only while its symmetry is held. Its faces have over 11 μC/cm² of uncancelled charge."}, {"member": "at -4.5% biaxial strain", "note": "It keeps its phase only while its symmetry is held.", "r²SCAN+rVV10": 7.73, "one-shot HSE06": 8.45}, {"member": "at -3% biaxial strain", "note": "It keeps its phase only while its symmetry is held.", "r²SCAN+rVV10": 7.64, "one-shot HSE06": 8.36}, {"member": "at -1.5% biaxial strain", "note": "It keeps its phase only while its symmetry is held.", "r²SCAN+rVV10": 7.8, "one-shot HSE06": 8.5}, {"member": "at its crystal's own lattice", "note": "It keeps its phase only while its symmetry is held. Its cut leaves two unlike faces.", "r²SCAN+rVV10": 7.71, "one-shot HSE06": 8.41}, {"member": "at +1.5% biaxial strain", "note": "It keeps its phase only while its symmetry is held.", "r²SCAN+rVV10": 7.56, "one-shot HSE06": 8.27}, {"member": "at +3% biaxial strain", "note": "It keeps its phase only while its symmetry is held.", "r²SCAN+rVV10": 7.42, "one-shot HSE06": 8.13}, {"member": "with its lattice free", "note": "It keeps its phase only while its symmetry is held. Its cut leaves two unlike faces.", "r²SCAN+rVV10": 7.61, "one-shot HSE06": 8.31}], "agreement": {"margin": 0.05, "one-shot HSE06 against r²SCAN+rVV10": {"on_each_member's_sign": {"agree": 7, "disagree": 0}, "on_each_pair's_order": {"agree": 16, "disagree": 0, "too_close_to_tell": 5}, "mean_difference": 0.709, "mean_absolute_difference_as_percent_of_the_mean_size": 9.3, "mean_absolute_difference_in_changes_between_members_as_percent_of_their_mean_size": 7.0}}}, {"quantity": "the mean surface stress, in N/m", "methods_and_checks": ["Single points, in VASP unless another code is named, on r²SCAN+rVV10 structures that the learned potential PET-MAD searched, at 0 K with static nuclei. One-shot HSE06 is HSE06's energy and levels on r²SCAN+rVV10's orbitals, without self-consistency. It hasn't been checked against measurements. A search with twice the effort, from another seed, found a lower form, by over 0.02 J/m², in 0 of 40 bare films that keep their phase. The largest gain was 0.00 J/m², or 0% of their mean surface energy. The records give the forms so found, but a film with no such start may have missed as much."], "members": [{"member": "at -6% biaxial strain", "note": "It keeps its phase only while its symmetry is held. Its faces have over 11 μC/cm² of uncancelled charge."}, {"member": "at -4.5% biaxial strain", "note": "It keeps its phase only while its symmetry is held.", "r²SCAN+rVV10": 4.81}, {"member": "at -3% biaxial strain", "note": "It keeps its phase only while its symmetry is held.", "r²SCAN+rVV10": 6.23}, {"member": "at -1.5% biaxial strain", "note": "It keeps its phase only while its symmetry is held.", "r²SCAN+rVV10": 5.78}, {"member": "at its crystal's own lattice", "note": "It keeps its phase only while its symmetry is held. Its cut leaves two unlike faces.", "r²SCAN+rVV10": 5.98}, {"member": "at +1.5% biaxial strain", "note": "It keeps its phase only while its symmetry is held.", "r²SCAN+rVV10": 5.78}, {"member": "at +3% biaxial strain", "note": "It keeps its phase only while its symmetry is held.", "r²SCAN+rVV10": 5.39}]}, {"quantity": "the vacuum's level beside the polarisation's negative face, over that beside its positive one, in eV", "methods_and_checks": ["Single points, in VASP unless another code is named, on r²SCAN+rVV10 structures that the learned potential PET-MAD searched, at 0 K with static nuclei. One-shot HSE06 is HSE06's energy and levels on r²SCAN+rVV10's orbitals, without self-consistency. It hasn't been checked against measurements. A search with twice the effort, from another seed, found a lower form, by over 0.02 J/m², in 0 of 40 bare films that keep their phase. The largest gain was 0.00 J/m², or 0% of their mean surface energy. The records give the forms so found, but a film with no such start may have missed as much."], "members": [{"member": "at -6% biaxial strain", "note": "It keeps its phase only while its symmetry is held. Its faces have over 11 μC/cm² of uncancelled charge.", "r²SCAN+rVV10": 0.32, "r²SCAN": 0.32, "PBEsol": 0.31, "LDA": 0.3}, {"member": "at -4.5% biaxial strain", "note": "It keeps its phase only while its symmetry is held.", "r²SCAN+rVV10": -0.37, "r²SCAN": -0.37, "PBEsol": -0.33, "LDA": -0.34}, {"member": "at -3% biaxial strain", "note": "It keeps its phase only while its symmetry is held.", "r²SCAN+rVV10": 0.58, "r²SCAN": 0.58, "PBEsol": 0.53, "LDA": 0.53}, {"member": "at -1.5% biaxial strain", "note": "It keeps its phase only while its symmetry is held.", "r²SCAN+rVV10": 0.08, "r²SCAN": 0.08, "PBEsol": 0.07, "LDA": 0.07}, {"member": "at +1.5% biaxial strain", "note": "It keeps its phase only while its symmetry is held.", "r²SCAN+rVV10": -0.05, "r²SCAN": -0.05, "PBEsol": -0.05, "LDA": -0.05}, {"member": "at +3% biaxial strain", "note": "It keeps its phase only while its symmetry is held.", "r²SCAN+rVV10": -0.04, "r²SCAN": -0.04, "PBEsol": -0.06, "LDA": -0.06}], "agreement": {"margin": 0.05, "all methods": {"on_each_member's_sign": {"agree": 4, "disagree": 0, "too_close_to_tell": 2}, "on_each_pair's_order": {"agree": 14, "disagree": 0, "too_close_to_tell": 1}}, "r²SCAN against r²SCAN+rVV10": {"on_each_member's_sign": {"agree": 4, "disagree": 0, "too_close_to_tell": 2}, "on_each_pair's_order": {"agree": 14, "disagree": 0, "too_close_to_tell": 1}, "mean_difference": 0.0, "mean_absolute_difference_as_percent_of_the_mean_size": 0.0, "mean_absolute_difference_in_changes_between_members_as_percent_of_their_mean_size": 0.0}, "PBEsol against r²SCAN+rVV10": {"on_each_member's_sign": {"agree": 4, "disagree": 0, "too_close_to_tell": 2}, "on_each_pair's_order": {"agree": 14, "disagree": 0, "too_close_to_tell": 1}, "mean_difference": -0.00833, "mean_absolute_difference_as_percent_of_the_mean_size": 9.0, "mean_absolute_difference_in_changes_between_members_as_percent_of_their_mean_size": 8.5}, "LDA against r²SCAN+rVV10": {"on_each_member's_sign": {"agree": 4, "disagree": 0, "too_close_to_tell": 2}, "on_each_pair's_order": {"agree": 14, "disagree": 0, "too_close_to_tell": 1}, "mean_difference": -0.0117, "mean_absolute_difference_as_percent_of_the_mean_size": 9.0, "mean_absolute_difference_in_changes_between_members_as_percent_of_their_mean_size": 7.9}}}]}